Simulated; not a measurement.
{"formula": "CaAl2Si2O7(OH)2·H2O", "space_group": "Cmcm", "property": "the elastic constants, and the bulk, shear and Young's moduli", "method": {"name": "small strains, starting from the crystal as relaxed in vdW-DF-cx", "program": "VASP 6.6.1", "run_in": "vdW-DF-cx", "as_run": ["VASP strained the relaxed crystal, in vdW-DF-cx."], "in_general": "The cell is strained slightly along each independent direction, its atoms are relaxed, and the elastic constants are read from the stresses, in the ground state's own method and magnetic order. The moduli are Hill's means for a dense polycrystal at 0 K. They say how a perfect crystal gives at first, and nothing of when it yields or breaks. Our DFT code, VASP or ABINIT gives the forces and stresses, and our own scripts fit the constants to them. Outside our DFT code they also relax the atoms, and they correct VASP's stress for its cutoff."}, "notes": ["VASP strained the relaxed crystal, in vdW-DF-cx."], "caution": "Some of these results are doubtful; see the notes after them.", "structure": {"cell": {"a": 5.835, "b": 8.836, "c": 13.166}, "sites": [["Ca", "4c", 0, 0.1645, 0.25], ["Al", "8d", 0.25, 0.25, 0], ["H", "8f", 0, 0.0323, 0.5652], ["H", "8f", 0, 0.1645, 0.6872], ["Si", "8f", 0, 0.4824, 0.6327], ["O", "4c", 0, 0.4471, 0.25], ["O", "4c", 0, 0.8965, 0.25], ["O", "8f", 0, 0.1418, 0.5529], ["O", "8f", 0, 0.3604, 0.0639], ["O", "16h", 0.2315, 0.3816, 0.6161]], "relaxed_in": "vdW-DF-cx", "starting_structure": "a measured one from the Crystallography Open Database"}, "values": {"bulk_modulus_in_GPa": null, "shear_modulus_in_GPa": null, "Young's_modulus_in_GPa": null}, "notes_on_the_results": {"notes": ["Stiffness: a strain of about 1% moves atoms by up to 0.29 Å, too far for the stresses to be taken as linear in it, so there are no reliable elastic constants. The crystal is very soft along that motion, or unstable. Atoms of the site O2 move furthest, one of them roughly along a, under the strain ε₃ = −1%, ε₆ = +1.5% (x along a and y in the plane of a and b).", "A linear fit to the stresses all the same gives, in GPa, C₁₁ = 228, C₁₂ = 60.1, C₁₃ = 64.0, C₂₂ = 222, C₂₃ = 75.2, C₃₃ = 279, C₄₄ = 59.0, C₅₅ = 60.9, C₆₆ = −51.0 (atoms relaxed under strains of about 1%, x along a and y in the plane of a and b). By those the crystal would be mechanically unstable. These numbers may be far off, and don't count as results."]}, "run_times": {"this_calculation": ["The learned potential PET-OMat, finite-difference Hessian to precondition DFT's relaxation, 6 runs (38 atoms): 16 to 17 s each on 4 vCPUs (Intel Xeon), summing to 97 s.", "VASP, vdW-DF-cx relaxation in a fixed cell for the elastic constants, 6 runs (38 atoms, 64 k-points): from 11 min (4 steps) to 27 min (9 steps) on 32 vCPUs, summing to 1.8 h.", "Together these used 57 vCPU-hours."]}}